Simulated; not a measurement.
{"formula": "Li2MnSiS4", "space_group": "I-4", "property": "refractive index and optical absorption", "method": {"name": "r²SCAN by independent particles, moved to HSE06's gap, without excitons, local fields, phonons or spin–orbit coupling", "program": "dft", "known_error": "We have no test on magnets, and in our tests on 54 other crystals with direct gaps over 1.2 eV, it missed the refractive index measured below the gap by 3% on average."}, "notes": ["In a magnet one shift for all transitions is crude, and those within an ion's own shell, which colour many such crystals, are missing.", "The onsets share the error of HSE06's gap. In our tests on eight chalcogenides of divalent manganese, HSE06 missed the measured gap by 0.3 eV on average, and was about 1 eV too narrow in the one oxide.", "The remaining notes are on the crystal's structure and ground state.", "r²SCAN can choose the wrong magnetic order, or give one to a crystal that really has none."], "caution": "The crystal's structure or ground state is in some doubt; see the notes after the results.", "structure": {"cell": {"a": 5.568, "c": 10.337}, "sites": [["Li", "2a", 0, 0, 0], ["Li", "2c", 0, 0.5, 0.25], ["Mn", "2b", 0, 0, 0.5], ["Si", "2d", 0, 0.5, 0.75], ["S", "8g", 0.223, 0.2769, 0.6326]], "relaxed_in": "r²SCAN", "starting_structure": "a calculated one, made by putting other elements into a structure from the Materials Project or the Crystallography Open Database and relaxing it with the learned potential PET-OMat"}, "values": {"refractive_index_at_long_wavelengths": 2.07, "electronic_permittivity": 4.27, "refractive_index_at_589_nm": 2.13, "refractive_index_at_589_nm_by_polarisation": {"across c": 2.12, "along c": 2.15}, "birefringence_at_long_wavelengths": 0.027, "birefringence_at_589_nm": 0.035, "abbe_number": 24, "onset_of_direct_absorption_at_1_per_μm_eV": 4.11, "onset_above_band_gap_eV": 0.26, "onset_of_direct_absorption_at_10_per_μm_eV": 4.46, "direct_absorption_at_589_nm_per_μm": 0, "efficiency_of_an_ideal_solar_cell_0.5_μm_thick_by_direct_absorption_percent": 0.0}, "ground_state": {"method": "r²SCAN", "program": "dft", "energy_above_hull_meV_per_atom": 6, "magnetic_order": "antiferromagnetic"}, "notes_on_the_results": {"notes": ["Every transition is moved up by 1.10 eV, which makes the least direct gap 4.05 eV, as in HSE06. The band gap in HSE06 is 3.86 eV, and without phonons nothing is absorbed between the two.", "The transition across r²SCAN's least direct gap is forbidden or nearly so: its Kane energy 2|p|²/m is under 0.01 eV. The first transition at that point whose mean Kane energy is 1 eV or more lies 1.25 eV higher.", "Up to 11 eV, the mean ε₂, smoothed by 0.1 eV, has peaks of 1.2 at 4.6 eV, 7.4 at 8.5 eV and 6.7 at 9.8 eV.", "The remaining notes are on the crystal's structure and ground state.", "The crystal lies 6 meV per atom above another structure of this formula, one built by analogy with a form of Li₂MnGeS₄, in space group Pna2_1.", "Without a U, the gap in r²SCAN of a compound with moments on an open d shell can be several times too narrow."]}, "run_times": {"this_property": ["HSE06 single point with band energies (16 atoms, 32 k-points, bands at 1 k-point, spin-polarised): 30 s on 16 vCPUs (Intel Xeon 6975P-C).", "r²SCAN single point with independent-particle optics (16 atoms, 128 k-points, 121 bands, k·p interpolation between the k-points, spin-polarised): 88 s on 16 vCPUs (Intel Xeon).", "r²SCAN single point with independent-particle optics (16 atoms, 128 k-points, 1 k-point for the optics, 40 empty bands, spin-polarised): 40 s on 16 vCPUs (Intel Xeon).", "Together these used 42 vCPU-minutes."]}}